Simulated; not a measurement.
{"formula": "CaCu2S2", "space_group": "P-3m1", "property": "spin–orbit splittings at the band edges", "method": {"name": "r²SCAN with spin–orbit coupling", "program": "dft", "known_error": "In our tests on 11 semiconductors with no atom heavier than tellurium, r²SCAN's split-off energies were typically 5% under the measured ones (in Carrier and Wei, arXiv:cond-mat/0403409), while its gaps are usually too narrow, and its spin splittings have had only one test against measurement (Sakano et al., arXiv:1205.3005)."}, "notes": ["The bands, and so the gap, were made self-consistent with spin–orbit coupling, with no atom moved.", "The crystal has an inversion, which with time reversal keeps every level twofold, so no band's spins are split.", "The remaining notes are on the crystal's structure and ground state.", "r²SCAN puts Cu's and Ag's filled d levels too high, so such a compound's gap is typically 0.6 to 1.1 eV too narrow, and can close."], "caution": "The crystal's structure or ground state is in some doubt; see the notes after the results.", "values": {"r²SCAN_gap_without_the_coupling_eV": 1.62, "r²SCAN_gap_with_the_coupling_eV": 1.61, "valence_top_at": "Γ", "conduction_bottom_at": "Γ", "valence_spin_splitting_meV": 0, "valence_spin_splitting_coefficient_α_eV_Å": 0, "conduction_spin_splitting_meV": 0, "conduction_spin_splitting_coefficient_α_eV_Å": 0}, "structure": {"cell": {"a": 3.894, "c": 6.505}, "sites": [["Ca", "1a", 0, 0, 0], ["Cu", "2d", "1/3", "2/3", 0.3743], ["S", "2d", "1/3", "2/3", 0.7412]], "relaxed_in": "r²SCAN", "starting_structure": "a measured one from the Crystallography Open Database"}, "ground_state": {"method": "r²SCAN", "program": "dft", "energy_above_hull_meV_per_atom": 17, "magnetic_order": "none"}, "notes_on_the_results": {"notes": ["Without the coupling, the valence edge at Γ has three levels within 135 meV. With it, the second pair of levels there lies 22 meV lower than the first, and the third 149 meV lower. The closest fit to one threefold level has a split-off energy of 36 meV. That doesn't count as a value, since unrelated levels can fit so small an energy by chance.", "Without the coupling, the conduction edge isn't a threefold level that lies clear of the other bands, so it gets no split-off energy.", "The remaining notes are on the crystal's structure and ground state.", "Only estimates put some other structures of this formula higher, so one may still be lower. They rest partly on a stored DFT result in the DFT code's r²SCAN+rVV10, shifted by a fit to the scale of the DFT code's r²SCAN, and partly on a structure that a learned potential relaxed, and DFT didn't."]}, "run_times": {"this_property": ["r²SCAN+SOC single point with band energies (5 atoms, 144 k-points, with a search for the band edges): 15 s on 16 vCPUs (Intel Xeon)."]}}